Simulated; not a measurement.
{"fragment": "H", "formula": "H", "covered_by": "N*, 9 in the cell, or 7.3 a nm²", "face": "tetragonal MoSi₂(112)", "about": "Part of a network of reactions for the thermal atomic layer deposition of MoSi2 on itself. The slab was cut from the crystal at rev-vdW-DF2's lattice (a = 3.215, c = 7.867 Å), and is 8.3 Å thick, with its lowest 57% of atoms held and Si outermost. In rev-vdW-DF2 it had the lowest surface energy of 19 endings of 9 low-index faces that aren't polar, each in its smallest cell, at chemical potentials midway between those of the film's equilibria with its two neighbouring solids. In rev-vdW-DF2's tests of this slab with Cl, CO and an adatom, a finer k-mesh than the energies' moved an energy of adsorption by up to 0.02 eV (1.8%), a wider cell (where the site was the same) by 0.03 eV (2.3%), and more held layers by 0.09 eV (7.4%), where the percentages are of those energies' mean size. Its outer atoms shift off their symmetric places, in patterns that lie within 0.02 eV a cell of one another. The film is taken to be this form of the crystal, though it may grow in another, or be amorphous.", "method": "Plane-wave PAW DFT in our DFT code. rev-vdW-DF2 made the structures and vibrations, from starts that learned potentials proposed, and r²SCAN+rVV10, optB88-vdW and RPBE are single points on those structures. optB88-vdW is close kin to rev-vdW-DF2, so their agreement shows little. RPBE has no dispersion, so it binds large fragments too weakly, to the slab and to each other. A star marks what is adsorbed. Energies are electronic, with no zero-point energy unless they say so. PET-MAD ran with D3 dispersion. The slab is Mo24Si60, with its lowest 48 atoms held, in a cell of 1.24 nm² by 22.5 Å, with a dipole correction. Its k-mesh is 2×2 shifted for structures and 3×3 for energies, which are extrapolated from a Gaussian smearing of 0.2 eV. Each energy had a search for lower electronic states. rev-vdW-DF2's also tested for a magnet, and the other methods have spin only where it found one. In a bond or a structure the slab's atoms are marked (s) and the layer's (l), and z is from the slab's highest atom under the layer alone. Atoms count as bonded within 1.22 times the sum of their covalent radii plus 0.1 Å, and hollows of different stacking aren't told apart. Wavenumbers are with the slab held still, so by the reduced mass the stretch of a bond to one of its atoms is too low, by up to about half where that atom is much the lighter. The layer is held still too, so the stretch of a heavy atom's bond to one of its light atoms can be several times too low. The layer's copies are spectators, and whatever the equation names is added to them. Every structure has that same count, which stay whole on the slab but are arranged anew, and its energy is taken against the layer alone, as its own search arranged it, which needn't be the lowest way. What is added can squeeze the spectators into the rest of a small cell, which can cost more than on a wide face at this coverage. Only a metal atom that is added, bare or in a complex, may bond to spectators, and not if one of its ligands is their like. Any other bond to one counts as another species, and so as another step. Whether such a layer would form, or last at a process's temperature, isn't tested here.", "the_layer_alone_in_rev-vdW-DF2": {"copies_by_their_bonds": {"N to 1 Mo and 2 Si": 7, "N to 3 Si": 2}, "it_rebuilds_the_face": "It moves atoms of the slab by up to about 1.4 Å."}, "known_errors": ["Against 9 binding energies of H, O and small molecules on Ru, Rh and Ir, derived from measurements, the mean absolute error was 0.33 eV (29% of the mean size) in rev-vdW-DF2, 0.49 (43%) in r²SCAN+rVV10, 0.33 (29%) in optB88-vdW and 0.29 (25%) in RPBE. In rev-vdW-DF2, all of them were too strong. RPBE's error is mostly that of NH₃ and two alkanes, which it binds too weakly or not at all. In rev-vdW-DF2, 7 differences between them of over 0.2 eV (0.61 on average) were 25% off, and 100% had the right sign. So rev-vdW-DF2 missed our pass mark (0.2 eV and 25%, with differences under 50% off and 85% right in sign). Trends between faces are barely tested. No measured case had a halogen, a precursor or a large ligand, or was on Mo or a compound.", "That check is of clean faces. Among spectators only two values were checked, water's binding among O on Ru and CO's barrier to burning among O on Rh (with 0.44 of a layer, against the measured 0.5), and the mean absolute error was 0.18 eV (20% of the mean size) in rev-vdW-DF2, 0.33 (37%) in r²SCAN+rVV10, 0.18 (21%) in optB88-vdW and 0.27 (30%) in RPBE. These are too few for a pass.", "A lower arrangement may exist. A fragment that is no step's reactant has seldom had such a start.", "Of 161 random states and tops on covered faces, a search twice as long from another seed found one lower by over 0.1 eV for 29 (18%), by 1.12 eV at most, and only a higher one for 25. It found one for 1 of the 2 that had none.", "In 14 random cases with no spin in the narrower cells, VASP's r²SCAN+rVV10 gave the saddles' heights over their two ends within 0.008 eV of this program's on average (1.0% of their mean size), and 0.04 eV at worst."], "search": "The learned potential PET-MAD relaxed 68 starts, and then 32 changes to the lowest. Some were set aside, as it bonded to a spectator (3 starts); one of the slab's atoms left its site (1 start). Another learned potential relaxed the lowest again. DFT relaxed 2 of the proposed structures.", "reaction": "0.5 H2(g) → H*", "its_energy_eV": {"covered": {"rev-vdW-DF2": -0.54, "r²SCAN+rVV10": -0.62, "optB88-vdW": -0.57, "RPBE": -0.46, "range": "0.16 eV, 29% of their mean size (0.08 eV without RPBE)", "signs": "agree"}, "clean": {"rev-vdW-DF2": -0.52, "r²SCAN+rVV10": -0.62, "optB88-vdW": -0.54, "RPBE": -0.47}}, "rise_from_the_clean_face_eV": {"rev-vdW-DF2": -0.02, "r²SCAN+rVV10": 0.0, "optB88-vdW": -0.03, "RPBE": 0.02, "range": "0.05 eV, of values near zero (0.03 eV without RPBE)", "signs": "too near zero to tell"}, "in_rev-vdW-DF2": {"bonded": "H to 1 Si", "bonded_on_the_clean_face": "H to 1 Si", "bonds_to_the_slab_Å": {"H1–Si(s)": [1.49]}, "bader_charge_e": -0.62, "work_function_eV": {"the_layer_alone": 5.13, "with_it": 5.19}, "wavenumbers_cm-1": "616 696 2090", "to_the_nearest_spectators_Å": ["H1–N(l) 2.69", "H1–N(l) 2.71", "H1–N(l) 3.26"], "structure_Å": "H1 0.00 0.00 1.68; Si(s) -0.52 -0.10 0.28; N(l) -2.22 0.49 0.25; N(l) -0.66 -1.79 -0.24; N(l) 2.77 0.41 0.02"}, "notes_on_the_results": {"doubts": ["H*, with the layer, moves an atom of the slab by about 1.55 Å, so it doesn't simply lie on the face as that was cut."]}, "run_times": ["a search for a fragment's layers with the learned potential PET-MAD (102 atoms): 1,936 s on 16 vCPUs (AMD EPYC).", "anneals by molecular dynamics, and relaxations with a learned potential, and not DFT (93 atoms): 38 s on one shared H100.", "relaxations with a learned potential, and not DFT, 2 runs (93 to 94 atoms): 1 s each on one shared H100.", "rev-vdW-DF2 relaxation of a slab in our DFT code, 7 runs (93 to 94 atoms): 52 to 112 s each on 16 vCPUs (AMD EPYC, Intel Xeon).", "rev-vdW-DF2 single point on a slab in our DFT code, with a search for lower electronic states, 3 runs (93 to 94 atoms): 30 to 311 s each on 16 vCPUs (AMD EPYC, Intel Xeon).", "a search for a fragment's poses with the learned potential PET-MAD (85 atoms): 53 s on 16 vCPUs (AMD EPYC).", "a search for a fragment's poses among spectators with the learned potential PET-MAD (94 atoms): 278 s on 16 vCPUs (Intel Xeon).", "r²SCAN+rVV10 single point on a slab in our DFT code, with a search for lower electronic states, 2 runs (93 to 94 atoms): 122 to 173 s each on 16 vCPUs (AMD EPYC, Intel Xeon).", "optB88-vdW single point on a slab in our DFT code, with a search for lower electronic states, 2 runs (93 to 94 atoms): 50 to 91 s each on 16 vCPUs (AMD EPYC, Intel Xeon).", "RPBE single point on a slab in our DFT code, with a search for lower electronic states, 2 runs (93 to 94 atoms): 44 to 58 s each on 16 vCPUs (AMD EPYC, Intel Xeon).", "rev-vdW-DF2 force constants of an adsorbate by finite differences in our DFT code (94 atoms): 48 s on 16 vCPUs (AMD EPYC)."]}